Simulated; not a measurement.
{"formula": "BiInO3", "space_group": "R-3", "property": "band gap", "method": {"name": "HSE06, without phonons or spin–orbit coupling, but for the values that name the coupling", "program": "dft", "known_error": "In our tests on 56 compounds of Tl, Pb or Bi, HSE06 without spin–orbit coupling missed the measured gap by 0.5 eV on average, and was usually too wide."}, "notes": ["The change that spin–orbit coupling makes to the gap is from HSE06 made self-consistent with it.", "In our tests on 16 gaps under 4 eV, HSE06 with the coupling was 0.2 eV narrower than measured on average, and it can be 1 eV narrower in an ionic crystal.", "Coordinates of k are in the reciprocal axes of the conventional cell."], "structure": {"cell": {"a": 5.832, "c": 14.595}, "sites": [["Bi", "6c", 0, 0, 0.1367], ["In", "6c", 0, 0, 0.3568], ["O", "18f", 0.0425, 0.2968, 0.2491]], "relaxed_in": "r²SCAN", "starting_structure": "a calculated one from the Open Quantum Materials Database"}, "values": {"band_gap_eV": 2.85, "gap_type": "direct", "valence_top_at": "zone-boundary point k = (0, 0, 1.5)", "conduction_bottom_at": "zone-boundary point k = (0, 0, 1.5)", "least_direct_gap_eV": 2.85, "band_gap_with_spin_orbit_eV": 2.68, "least_direct_gap_with_spin_orbit_eV": 2.68}, "ground_state": {"method": "r²SCAN", "program": "dft", "energy_above_hull_meV_per_atom": 81, "band_gap_eV": 2.15, "band_gap_with_spin_orbit_eV": 1.99, "magnetic_order": "none"}, "notes_on_the_results": {"notes": ["The remaining notes are on the crystal's structure and ground state.", "Another structure of this formula, one from the Materials Project in space group Pna2_1, lies 52 meV per atom below the crystal."]}, "run_times": {"this_property": ["HSE06 single point (10 atoms, 4×4×4 k-mesh): 10 s on 16 vCPUs (AMD EPYC).", "HSE06 single point with band energies (10 atoms, 3×3×3 k-mesh, bands at 2 k-points): 10 s on 16 vCPUs (AMD EPYC).", "HSE06+SOC single point with band energies (10 atoms, 3×3×3 k-mesh, bands at 2 k-points): 49 s on 16 vCPUs (AMD EPYC).", "Together these used 18 vCPU-minutes."]}}